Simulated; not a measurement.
{"property": "adsorption energy", "adsorbate": "Ga(NMe2)3", "adsorbate_name": "tris(dimethylamido)gallium", "adsorbate_formula": "C6H18GaN3", "surface": "bare amorphous InGaZnO₄", "series": ["Adsorption of compounds of Ga on bare amorphous InGaZnO₄, changing the ligands"], "definition": "The energy of the slab with one adsorbate, less those of the relaxed clean slab and the free adsorbate, so that a negative one means binding. It has no zero-point, thermal or spin–orbit term.", "method": "Plane-wave PAW DFT, with a dipole correction and Gaussian smearing of 0.01 eV, extrapolated to none. r²SCAN+rVV10 relaxed the slabs at a cutoff of 570 eV with the Γ point. rev-vdW-DF2, RPBE-D3 and HSE06-D3 are self-consistent single points on those structures, at 510 eV. D3 is the dftd3 library's, with zero damping for RPBE and Becke–Johnson damping for HSE06. The free adsorbate is in a box, at Γ, relaxed from a conformer that the learned potential OrbMol chose. The DFT code's cutoffs are the middle of a smooth edge, and its single points have its search for lower electronic states. The slab's runs have no spin, and that with the adsorbate was tested for a magnetic state. This state may have a partly filled band, so it and the clean slab also had single points with a Γ-centred 3×3 mesh. Those move its energy in r²SCAN+rVV10 only by 0.00 eV, and the first mesh's values are kept.", "slab": "The slab was cut from a glass that the learned potential PET-MAD-S 1.6 quenched from the melt, and that r²SCAN+rVV10 relaxed to zero stress. Its lower part is held, and carries three split water molecules. That potential placed the water, and annealed the slab, and r²SCAN+rVV10 then chose among several forms. Its cell has 51 O, 12 Zn, 12 In, 12 Ga and 6 H, and one adsorbate on one side, which is 0.86 per nm².", "search": "The learned potential PET-MAD with D3 and another learned potential proposed poses from 240 starts and 48 further moves. DFT took a few steps in 9 trials, and went on to relax 3. The search was for the whole molecule, and didn't look for its reactions, whose products may lie much lower. Starts were put in contact, so a barrier may lie between the gas and a structure here.", "known_errors": "Against 25 measured energies of small molecules on bare MgO, TiO₂ and ZnO, r²SCAN+rVV10 passed our check. It missed them by 0.12 eV on average (20% of their mean), always binding too strongly, and changes between like cases by 0.08 eV (23%). The other methods' errors in the energies were 9% in rev-vdW-DF2, 17% in RPBE-D3, 24% in HSE06-D3 and 19% in ωB97M-V. None of those adsorbates had Ga, so this case counts as unchecked. In 76 adsorptions of molecules on silicon and, less often, its oxide and nitride, mostly weak ones, the mean differences from our values corrected to CCSD(T) were 8% (0.05 eV) for r²SCAN+rVV10, 10% for rev-vdW-DF2, 12% for ωB97M-V, 15% for RPBE-D3 and 17% for HSE06-D3. In 70 random cases, two searches that were at least as thorough as this one differed by over 0.05 eV in five (by up to 1.2 eV, or about 50%), and in a sixth only one of them found a minimum with the molecule whole. So a lower structure is missed in a few per cent or more. In 25 cases, 1.3 to 2 times the area moved the energy by 0.02 eV on average (1%), and 0.19 at most. In 27 cases on nine crystalline faces, a slab half as thick again moved it by 0.01 eV on average (1%) and 0.08 at most, but on rutile TiO₂(110) the thickness moved it by up to 0.3 eV (12%). ", "notes": ["This is one patch of 1.2 nm² of one glass, whose sites differ from each other and from other patches'.", "The energies count from a single molecule, but its vapour can be largely dimers or larger clusters, from which it would bind less strongly."], "doubts": ["Some of these results are doubtful; see the notes after them."], "adsorption_energy_eV": {"r²SCAN+rVV10": -4.19, "rev-vdW-DF2": -3.58, "RPBE-D3": -3.57, "HSE06-D3": -4.15}, "agreement": "The 4 functionals agree on the sign. They span 0.62 eV, or 15% of r²SCAN+rVV10's value.", "in_r²SCAN+rVV10": {"geometry": {"about": "A bond here is a distance within 0.4 Å of the sum of two covalent radii, or 0.3 Å with H.", "binding": "Its Ga is bonded to 1 O of the surface; 1 of its N is bonded to 1 Ga of the surface; 1 of its N is bonded to 1 Zn of the surface. Within the slab 1 Ga–O bond opened.", "bonds_to_the_surface": {"adsorbate Ga (which had bonds to 3 N) to surface O (which had bonds to 2 Ga)": {"ang": [1.81], "bond_index_ICOBI": [0.77]}, "adsorbate N (which had bonds to 2 C and 1 Ga) to surface Ga (which had bonds to 4 O)": {"ang": [1.92], "bond_index_ICOBI": [0.64]}, "adsorbate N (which had bonds to 2 C and 1 Ga) to surface Zn (which had bonds to 3 O)": {"ang": [2.01], "bond_index_ICOBI": [0.3]}}, "height_of_its_lowest_N_over_the_outermost_O_ang": -0.17, "its_most_changed_bonds_free_and_adsorbed_ang": {"Ga–N": [[1.815, 2.044], [1.815, 1.998], [1.815, 1.844]], "C–N": [[1.443, 1.487], [1.443, 1.487], [1.443, 1.483], [1.443, 1.479]]}, "largest_move_in_the_slab_but_for_H_ang": {"O": 1.25}, "shortest_distance_to_its_periodic_images_ang": 4.2}, "parts_of_the_energy_eV": {"straining_the_slab": 3.61, "straining_the_adsorbate": 2.37, "between_its_periodic_images_without_the_slab": 0.0, "joining_the_two_in_those_shapes": -10.17}, "rVV10's_term_within_the_whole_eV": -0.7, "bader_charges_e": {"net_on_the_adsorbate's_atoms": 0.23, "at_its_closest_bonds_before_and_after": {"adsorbate Ga (which had bonds to 3 N)": [1.65, 1.77], "surface O (which had bonds to 2 Ga)": [-1.22, -1.3], "surface Ga (which had bonds to 4 O)": [1.89, 1.85], "adsorbate N (which had bonds to 2 C and 1 Ga)": [-1.27, -1.24]}}, "dipole_of_the_free_adsorbate_debye": 0.01, "shift_of_the_vacuum_level_on_adsorption_eV": -0.61, "other_relaxed_structures": [{"binding": "Its Ga is bonded to 1 O of the surface; 1 of its N is bonded to 1 Ga of the surface; 1 of its N is bonded to 1 Zn of the surface. Within the slab 1 Ga–O bond opened.", "closest_bonds": ["adsorbate Ga (which had bonds to 3 N) to surface O (which had bonds to 2 Ga), 1.80 Å", "adsorbate N (which had bonds to 2 C and 1 Ga) to surface Ga (which had bonds to 4 O), 1.93 Å"], "energy_from_the_same_zero_eV": -4.02}, {"binding": "Its Ga is bonded to 1 O of the surface; 2 of its N are each bonded to 1 Ga of the surface. Within the slab 2 Ga–O bonds opened and 2 Zn–O bonds formed.", "closest_bonds": ["adsorbate Ga (which had bonds to 3 N) to surface O (which had bonds to 2 Ga), 1.82 Å", "adsorbate N (which had bonds to 2 C and 1 Ga) to surface Ga (which had bonds to 4 O), 1.94 Å"], "energy_from_the_same_zero_eV": -3.88}], "structure": {"about": "In Å, from the slab's nearest atom, with z along the outward normal.", "cell_ang": [[10.829, 0.0, 0.0], [0.318, 10.751, 0.0], [0.0, 0.0, 35.0]], "adsorbate": ["Ga -0.32 1.70 0.51", "C -2.56 3.43 -0.54", "N -1.97 2.07 -0.64", "C -2.96 1.06 -0.17", "H -2.84 3.64 0.49", "H -1.86 4.18 -0.89", "H -3.47 3.50 -1.16", "H -2.54 0.06 -0.28", "H -3.90 1.15 -0.72", "H -3.16 1.23 0.89", "C 0.96 4.28 0.61", "N 1.11 2.97 -0.07", "C 2.38 2.37 0.40", "H 1.78 4.96 0.34", "H 0.95 4.15 1.69", "H 0.02 4.76 0.30", "H 2.40 2.31 1.49", "H 2.48 1.35 0.02", "H 3.24 2.97 0.08", "C -0.81 0.62 3.07", "N -0.65 1.85 2.31", "C -1.39 2.94 2.91", "H -0.28 -0.19 2.58", "H -1.86 0.33 3.18", "H -0.40 0.74 4.08", "H -1.27 3.86 2.33", "H -1.04 3.14 3.93", "H -2.47 2.74 2.98"], "nearest_atoms_of_the_slab": ["O 0.00 0.00 0.00", "Ga -1.33 1.78 -2.43", "Zn 1.24 3.45 -2.02", "O -5.58 1.40 -2.15", "Zn 3.58 0.65 -2.12", "O 2.43 -0.62 -1.56", "O -0.47 3.29 -2.95", "O 1.61 5.31 -2.44", "Zn -4.31 1.18 -3.58", "O -1.28 6.28 -2.87", "O 3.55 7.19 -0.47", "O 2.55 2.18 -2.98", "O -3.87 6.63 -1.37", "Zn 4.51 3.03 -2.84", "Ga 0.54 -0.63 -1.56", "O -3.45 5.05 -3.96", "O -2.45 1.17 -3.77", "O -0.18 0.39 -2.89", "In -1.35 4.64 -4.26", "Ga -3.11 6.63 -2.98", "O -6.40 4.87 -2.85", "Ga 0.48 6.73 -2.77", "In -5.83 6.40 -1.60"]}}, "orbital_levels_from_the_vacuum_eV": {"about": "A thin slab's edges differ from a thick crystal's, and may be those of either face. An empty level within 1.2 eV of the vacuum is left out.", "r²SCAN+rVV10": {"clean_slab_over_the_whole_zone": {"highest_filled": -7.22, "lowest_empty": -5.28}, "free_adsorbate": {"highest_filled": -4.7}, "with_the_adsorbate_on_the_mesh": {"highest_filled": -4.89, "lowest_empty": -4.62, "shares_of_those_on_the_adsorbate": [0.99, 0.02]}}, "HSE06": {"clean_slab_over_the_whole_zone": {"highest_filled": -8.01, "lowest_empty": -4.99}, "free_adsorbate": {"highest_filled": -5.37}, "with_the_adsorbate_on_the_mesh": {"highest_filled": -5.55, "lowest_empty": -4.37, "shares_of_those_on_the_adsorbate": [0.99, 0.01]}}}, "notes_on_the_results": {"doubts": ["With the adsorbate the slab has little or no gap in r²SCAN+rVV10, so the energy may depend more than usual on the cell, the mesh and the functional."]}, "runs_below": "They are those on the slab with its adsorbate, and any that ran out of memory. The references' had like inputs, and are left out with their warnings. The first steps were stopped after six on purpose, which the DFT code can call a failure.", "run_times": ["run in the DFT code that needed more memory: 46 s on 8 vCPUs (AMD EPYC).", "relaxations with a learned potential, and not DFT (121 atoms): 48 s on one shared H100.", "search for poses with the learned potential PET-MAD-S 1.6.0 and D3 (121 atoms): 1,086 s on 16 vCPUs (Intel Xeon).", "r²SCAN+rVV10 first steps from several poses in the DFT code, 3 runs (121 atoms): 200 to 660 s each on 8 vCPUs (AMD EPYC, Intel Xeon).", "r²SCAN+rVV10 relaxation, 3 runs (121 atoms): 48 to 353 s each on 8 vCPUs (AMD EPYC, Intel Xeon).", "r²SCAN+rVV10 single point, 3 runs (121 atoms): 126 to 669 s each on 8 vCPUs (AMD EPYC, Intel Xeon).", "rev-vdW-DF2 and RPBE single points (121 atoms): 54 s on 8 vCPUs (AMD EPYC).", "HSE06 single point (121 atoms): 549 s on 8 vCPUs (Intel Xeon).", "r²SCAN+rVV10 single point (121 atoms): 162 s on 16 vCPUs (AMD EPYC)."]}